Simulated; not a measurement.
{"formula": "LaY4Al", "space_group": "P4/mmm", "property": "a calculation that gave no result", "of": {"calculation": "magnetocrystalline anisotropy", "settings": {"functional": "r2SCAN", "self-consistent": false}}, "method": {"name": "magnetocrystalline anisotropy, for the crystal as relaxed in r²SCAN", "program": "dft"}, "notes": ["The remaining notes are on the crystal's structure and ground state.", "r²SCAN can give a metal moments that are too large, or that the real one lacks, and can choose the wrong order."], "structure": {"cell": {"a": 3.635, "c": 14.117}, "sites": [["La", "1a", 0, 0, 0], ["Y", "2g", 0, 0, 0.3709], ["Y", "2h", 0.5, 0.5, 0.1894], ["Al", "1d", 0.5, 0.5, 0.5]], "relaxed_in": "r²SCAN", "starting_structure": "a calculated one from the Alexandria database"}, "ground_state": {"method": "r²SCAN", "program": "dft", "energy_above_hull_meV_per_atom": 34, "magnetic_order": "antiferromagnetic"}, "notes_on_the_results": {"notes": ["The anisotropy is not settled, since the spins' response to spin–orbit coupling could not be solved."]}, "run_times": {"this_calculation": ["r²SCAN single point with force-theorem magnetic anisotropy, stopped by an error (12 atoms, 120 k-points, spin-polarised): 4.1 min on 16 vCPUs (AMD EPYC)."]}}